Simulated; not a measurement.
{"formula": "Cs3HoSb2", "space_group": "Ibam", "property": "refractive index and optical absorption", "method": {"name": "r²SCAN+rVV10 by independent particles, moved to HSE06's gap, without excitons, local fields, phonons or spin–orbit coupling", "program": "our DFT code", "known_error": "We have no test with 4f electrons held in the core, and in our tests on 54 other crystals with direct gaps over 1.2 eV, it missed the refractive index measured below the gap by 3% on average."}, "notes": ["If p, d or f levels of Sb form a band edge, spin–orbit coupling mixes them, which can brighten a weak or forbidden transition, though not one that parity forbids, and can shrink the spread between polarisations. The 4f electrons of Ho are held in the core, so every transition from or to them is missing, and the real crystal can absorb light below these onsets.", "The onsets share the error of HSE06's gap. In our tests on six semiconductors with 4f electrons in the core, HSE06's gap was narrower than the measured one, mostly an edge of absorption, by 0.35 eV on average and by up to 0.6.", "The remaining notes are on the crystal's structure and ground state.", "Ho is calculated as trivalent, with its 4f electrons held in the core, so their moment and levels are left out. Its PAW file is pslibrary's, regenerated with an added f projector that was set by agreement with VASP.", "Without spin–orbit coupling, a narrow gap in r²SCAN+rVV10 of a compound of Sb, Te, Hg or Tl can be too wide as well as too narrow.", "The ground state's values with spin–orbit coupling are our DFT code's without it, plus the changes that VASP finds in r²SCAN, since our DFT code can't add it with our PAW files that hold 4f electrons in the core."], "caution": "Some of these results are doubtful; see the notes after them.", "structure": {"cell": {"a": 8.989, "b": 16.91, "c": 7.707}, "sites": [["Cs", "4a", 0, 0, 0.25], ["Cs", "8j", 0.2291, 0.319, 0], ["Ho", "4b", 0.5, 0, 0.25], ["Sb", "8j", 0.1842, 0.5967, 0]], "relaxed_in": "r²SCAN+rVV10", "starting_structure": "a guess, made by putting other elements into another crystal's structure, and relaxing or resizing it with learned potentials"}, "values": {"refractive_index_at_long_wavelengths": 2.44, "electronic_permittivity": 5.97, "refractive_index_at_589_nm": 3.11, "refractive_index_at_589_nm_by_polarisation": {"along a": 3.12, "along b": 3.17, "along c": 3.04}, "birefringence_at_long_wavelengths": 0.095, "birefringence_at_589_nm": 0.134, "abbe_number": null, "onset_of_direct_absorption_at_1_per_μm_eV": 1.78, "onset_above_band_gap_eV": 0.37, "onset_of_direct_absorption_at_10_per_μm_eV": 2.26, "direct_absorption_at_589_nm_per_μm": 4.4, "efficiency_of_an_ideal_solar_cell_0.5_μm_thick_by_direct_absorption_percent": 20.1}, "ground_state": {"method": "r²SCAN+rVV10", "program": "our DFT code", "energy_above_hull_meV_per_atom": 19, "magnetic_order_without_4f_moments": "none"}, "notes_on_the_results": {"notes": ["Every transition is moved up by 0.30 eV, which makes the least direct gap 1.41 eV, as in HSE06. That is also its band gap.", "The transition across r²SCAN+rVV10's least direct gap, at Γ, is forbidden or nearly so: its Kane energy 2|p|²/m is under 0.01 eV. The first transition at that point whose mean Kane energy is 1 eV or more lies 0.33 eV higher.", "Direct absorption that is under 1 per μm, but can still matter in a thick piece, begins at the least direct gap of 1.41 eV.", "Some polarisation reaches 1 per μm at 1.74 eV, and at 2.06 eV all of them do, a spread of 0.32 eV. By axis, it is first reached at 1.98 eV along a, 2.06 eV along b and 1.74 eV along c.", "Up to 8 eV, the mean ε₂, smoothed by 0.1 eV, has peaks of 6.8 at 2.7 eV and 8.2 at 4.1 eV.", "Light of 589 nm lies above the direct gap, so the index there is the real part of a complex one, which we haven't tested and which can change fast with the wavelength. The mean index rises by 0.2178 from 656 to 486 nm, for an Abbe number of 9.7, which doesn't count, since the crystal absorbs at or near those wavelengths.", "Sunlight (AM1.5G) offers 32.7 mA/cm² above the band gap of 1.41 eV, of which a film 500 nm thick on a mirror, with no reflection at its front, absorbs 19.9. With only the radiative loss of a perfect absorber with that gap, a film's efficiency would be 20.1%."]}, "run_times": {"this_property": ["Our DFT code, HSE06 single point with band energies (12 atoms, 32 k-points, bands at 1 k-point): 2.3 min on 32 vCPUs (Intel Xeon).", "Our DFT code, r²SCAN+rVV10 single point with independent-particle optics (12 atoms, 32 k-points, 173 bands, k·p interpolation between the k-points): 2.6 min on 4 vCPUs (Intel Xeon).", "Our DFT code, r²SCAN+rVV10 single point with independent-particle optics (12 atoms, 32 k-points, 1 k-point for the optics, 34 empty bands): 91 s on 4 vCPUs (Intel Xeon).", "Together these used 90 vCPU-minutes."]}}